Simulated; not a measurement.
{"formula": "LiV3O6", "space_group": "P1", "property": "band gap", "method": {"name": "HSE06, without phonons or spin–orbit coupling", "program": "dft", "known_error": "In our tests on seven magnetic oxides of Ti or V, HSE06's gap was 0.9 to 2.2 eV wider than the measured one."}, "notes": ["Whether the gap is direct is judged in the zone of the magnetic cell, which is twice as large as the crystal's primitive cell and folds its bands.", "HSE06 can hold up moments and open a false gap in a compound that is really a metal, as many with one d electron or a mixed valence are.", "The remaining notes are on the crystal's structure and ground state.", "The crystal lies 32 meV per atom above another structure of this formula, one built by analogy with a form of LiMn₃O₆, in space group Cm.", "r²SCAN+U can choose the wrong magnetic order, or give one to a crystal that really has none."], "structure": {"cell": {"a": 4.887, "b": 4.988, "c": 5.343, "alpha": 62.95, "beta": 89.78, "gamma": 61.27}, "sites": [["Li", "1a", 0, 0, 0], ["V", "1a", 0.2112, 0.5558, 0.6401], ["V", "1a", 0.5051, 0.9909, 0.5343], ["V", "1a", 0.6968, 0.5792, 0.1404], ["O", "1a", 0.1119, 0.4325, 0.3571], ["O", "1a", 0.3364, 0.7432, 0.8326], ["O", "1a", 0.4158, 0.7605, 0.3537], ["O", "1a", 0.5799, 0.091, 0.8367], ["O", "1a", 0.7884, 0.0717, 0.3614], ["O", "1a", 0.9334, 0.4899, 0.8344]], "relaxed_in": "r²SCAN+U (U = 1 eV on V)", "starting_structure": "a calculated one from the Materials Project"}, "values": {"band_gap_eV": 2.29, "gap_type": "indirect, but nearly direct", "least_direct_gap_eV": 2.32, "sizes_of_the_largest_moments_within_atomic_spheres_μB": {"V": 1.48}}, "ground_state": {"method": "r²SCAN+U", "program": "dft", "energy_above_hull_meV_per_atom": 32, "band_gap_eV": 1.01, "magnetic_order": "antiferromagnetic", "kind_of_order_is_decided_in_this_method": false}, "run_times": {"this_property": ["HSE06 single point with band energies (20 atoms, 40 k-points, bands at 7 k-points, spin-polarised): 96 s on 16 vCPUs (AMD EPYC)."]}}